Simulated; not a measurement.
{"material": "amorphous SiO₂/largely crystalline HfO₂ with an oxide layer of 75% Ta and 25% Ga", "family": "dipole layers between amorphous silica and largely crystalline hafnia", "design": {"dopant": "Ga", "codopant": "Ta", "share": 75}, "added_cations_1e14_per_cm2": {"Ga": 1.81, "Ta": 5.44}, "method": "Learned potentials made this structure. NEP89 quenched the two films, and PET-MAD relaxed them, and then, with every mass set to 25 u, melted the middle of the stack at 5000 K, held it at 3200 K for 4.5 ps, cooled it to 1400 K in 9 ps and then to 100 K, and relaxed it. r²SCAN at 500 eV (PAW, Γ point, dipole correction) then relaxed it for up to 12 steps, towards 0.12 eV/Å. Atoms tagged 0 stayed where the potentials put them, and those tagged 2 moved as one body. The undoped stacks' and crystalline oxides' values were calculated beforehand in the DFT code, with the same PAW files. A threshold shift is the vacuum step of a blank, which is the same stack with a layer of HfO₂, less this stack's.", "check_against_measurements": "This method missed its check: for six elements, differences between mean shifts were 0.32 V off, where 0.25 was allowed and predicting no change gives 0.44. That supports a large change's direction, and not its size. The other quantities are unchecked. No measured shift was compared for Ga.", "limits": "There is no silicon channel, gate metal or fixed charge, and the layer was put at the interface by hand. The potentials have no explicit long-range electrostatics. PET-MAD's energies favour large dipoles more than r²SCAN's do, so it probably exaggerates differences between layers. The slab's free faces can set its gap. The melt's height is fixed by an assumed volume for each oxide, which the added thickness mostly repeats.", "note": "This is one small glass. Its step scatters from glass to glass by 0.6 to 1.2 V, depending on the layer, so only the mean of many is a prediction. A state's shares are as the DFT code divides it among the atoms, and another division would give other shares.", "zero_of_the_shifts": "The blank only adds HfO₂ to HfO₂, which should shift nothing, yet its vacuum step lies 0.26 ± 0.05 V from that of the stack with no layer, for an unknown cause. So the zero of these shifts is unsure by about that much, and those from the blank were mostly more negative than the measured ones. This layer's mean shift is negative from the blank and positive from the stack with no layer, so the calculation doesn't show which way it moves a threshold.", "threshold_shift_of_all_cells_V": {"mean": -0.124, "standard_error": 0.075, "cells": 127, "mean_from_the_stack_with_no_layer": 0.145}, "r2SCAN": {"vacuum_step_hafnia_less_silica_eV": -2.95, "slab_gap_eV": 2.863, "highest_filled_state_shares": {"O": 0.94, "Si": 0.04, "Hf": 0.0, "Ga": 0.0, "Ta": 0.01}, "lowest_empty_state_shares": {"O": 0.4, "Si": 0.0, "Hf": 0.6, "Ga": 0.0, "Ta": 0.01}, "threshold_shift_V": 1.275, "largest_force_left_eV_per_angstrom": 0.319, "dopants": {"Ga": {"effective_coordination_number": 4.4, "oxygen_bond_angstrom": 1.873, "share_of_its_oxygens_on_Si": 0.22, "share_of_its_oxygens_on_Hf": 0.56}, "Ta": {"effective_coordination_number": 5.32, "oxygen_bond_angstrom": 1.964, "share_of_its_oxygens_on_Si": 0.21, "share_of_its_oxygens_on_Hf": 0.76}}, "Si_O_Si_bridges": 43, "oxygens_on_one_Si": 11, "O_O_bonds": 0}, "structure_from_the_learned_potentials": {"cell_angstrom": [10.5, 10.5, 30.0], "elements": "O O O Si O O O Si Si Si O O O O Si O O O O O O O O O O Si Si O O O Si Si O Si O O Si O O O Si Si Si O Si O O Si O O O O O O O O Si O Si O O Si Si O Si O Si Si O Si O O O Hf O O Hf O O Hf O O O Hf O O Hf Hf Hf O O Hf Hf O O O Hf Hf O O O O O O O Hf O Hf Hf Hf O O O O O O O Hf O O Hf O O Hf O Hf O O O Hf Hf O Hf O O O O O O O O Hf Hf O O O O Ga O O O O Ta Ga O O Ta O O O O O Ta O Ta Ta O O O Ta", "tags": "10011101101011011000001010011010111000100000101001110010001011000011011122122111111212222111221121222212211112121222111122112111111121211222212111111111111111111111111111", "positions_angstrom": [[6.475, 0.719, 11.847], [8.244, 7.063, 5.444], [1.873, 1.411, 7.263], [7.545, 4.37, 13.274], [3.219, 5.712, 12.833], [2.393, 6.212, 10.409], [1.326, 9.439, 7.532], [6.59, 6.38, 11.013], [9.661, 2.63, 9.861], [7.905, 9.722, 8.739], [7.576, 3.03, 12.408], [9.821, 8.393, 6.722], [5.015, 6.085, 10.837], [2.185, 2.373, 12.846], [4.308, 3.884, 6.652], [1.067, 0.149, 11.907], [5.942, 2.915, 10.239], [9.495, 9.501, 9.069], [7.973, 9.884, 5.528], [5.726, 4.216, 5.929], [7.394, 2.097, 5.796], [3.8, 10.243, 7.757], [10.3, 1.751, 13.577], [7.485, 3.846, 7.845], [6.822, 7.917, 11.303], [7.238, 3.66, 6.232], [0.405, 1.994, 7.012], [0.261, 2.501, 11.035], [7.085, 5.596, 12.383], [1.698, 5.361, 7.999], [3.61, 1.642, 13.043], [2.68, 9.256, 8.38], [3.599, 3.946, 10.78], [2.454, 9.856, 11.564], [8.335, 1.827, 10.289], [7.784, 0.582, 7.858], [1.443, 4.853, 6.468], [3.001, 4.612, 5.958], [7.382, 5.839, 9.684], [8.394, 4.509, 5.454], [8.338, 4.94, 8.703], [3.43, 1.327, 7.652], [1.965, 6.646, 8.938], [0.536, 7.417, 8.995], [6.922, 9.563, 11.635], [4.382, 4.26, 8.256], [9.359, 4.212, 9.715], [0.031, 8.687, 8.125], [7.431, 8.528, 7.7], [2.494, 9.634, 9.954], [0.472, 6.774, 13.713], [8.436, 9.643, 12.453], [0.649, 3.451, 6.375], [0.347, 5.81, 5.665], [6.996, 9.861, 10.002], [4.195, 2.248, 6.565], [9.213, 5.822, 5.98], [9.158, 5.789, 7.607], [6.997, 2.083, 11.179], [9.852, 1.128, 6.132], [3.651, 0.386, 12.032], [0.81, 1.691, 12.304], [8.248, 0.815, 6.304], [3.086, 7.684, 8.319], [8.273, 8.459, 6.285], [10.147, 2.132, 8.408], [3.567, 5.5, 11.281], [4.483, 3.283, 9.604], [3.798, 1.894, 9.125], [10.378, 1.041, 15.026], [2.571, 8.518, 12.396], [6.155, 9.244, 13.246], [9.054, 1.005, 22.28], [5.13, 9.842, 22.981], [9.356, 2.123, 19.899], [3.856, 2.699, 24.179], [5.329, 6.163, 22.669], [1.302, 0.735, 19.029], [1.779, 6.34, 20.919], [2.798, 4.587, 20.318], [9.824, 7.741, 18.883], [9.388, 9.835, 20.285], [3.899, 7.192, 18.505], [2.75, 7.725, 23.925], [7.179, 0.197, 18.584], [0.962, 4.375, 22.486], [5.223, 2.629, 22.639], [7.683, 0.963, 23.817], [0.292, 6.372, 22.469], [7.037, 0.79, 14.882], [3.848, 1.238, 18.368], [7.702, 0.616, 20.38], [2.509, 4.378, 23.788], [3.31, 9.68, 24.374], [8.871, 3.824, 21.957], [7.135, 6.736, 21.635], [10.391, 2.574, 22.746], [3.059, 0.929, 20.175], [5.929, 8.111, 23.47], [6.778, 5.95, 24.166], [3.716, 4.282, 22.143], [6.244, 4.348, 22.262], [10.424, 7.189, 16.593], [8.644, 9.484, 23.779], [1.055, 8.32, 23.016], [8.448, 3.809, 16.133], [6.716, 7.361, 18.669], [5.252, 2.86, 18.588], [8.148, 3.859, 19.962], [7.904, 7.584, 23.34], [9.234, 3.865, 18.151], [9.052, 2.632, 24.298], [6.484, 4.573, 18.876], [1.378, 2.708, 24.351], [1.48, 6.134, 24.23], [1.034, 0.716, 22.81], [4.01, 9.683, 20.382], [8.076, 7.808, 20.162], [9.396, 10.247, 15.047], [6.752, 2.389, 20.047], [10.141, 9.813, 22.217], [3.783, 7.752, 22.267], [9.776, 10.366, 17.683], [5.677, 2.232, 14.894], [6.067, 0.02, 24.556], [8.05, 0.575, 16.847], [7.056, 9.305, 21.146], [8.898, 5.768, 19.746], [7.224, 9.299, 16.3], [3.028, 7.954, 20.251], [0.513, 2.688, 18.734], [3.955, 4.443, 18.695], [7.816, 4.276, 23.664], [9.42, 7.803, 21.842], [6.347, 0.901, 22.252], [4.494, 6.159, 20.662], [1.313, 9.255, 20.666], [6.577, 2.715, 24.147], [9.208, 6.008, 23.676], [3.733, 0.903, 22.303], [3.934, 5.991, 24.188], [6.936, 7.423, 16.654], [2.609, 1.099, 23.949], [1.688, 2.826, 20.397], [1.921, 8.496, 18.234], [10.324, 4.835, 16.181], [3.782, 1.174, 14.653], [2.291, 7.126, 13.47], [6.75, 3.976, 14.708], [4.892, 2.623, 13.087], [9.524, 2.047, 16.053], [8.18, 7.544, 14.744], [2.978, 1.311, 16.507], [5.308, 6.003, 19.026], [4.333, 2.526, 20.47], [7.054, 2.478, 16.97], [3.374, 8.094, 16.785], [4.508, 2.627, 16.505], [0.981, 4.876, 18.818], [3.592, 9.906, 16.607], [8.915, 4.724, 14.143], [1.794, 2.6, 17.203], [0.37, 9.456, 18.882], [8.146, 5.785, 16.79], [7.725, 9.466, 14.185], [10.021, 5.832, 18.04], [2.533, 7.472, 15.301], [1.354, 0.696, 15.556], [5.062, 7.311, 16.244], [9.783, 6.396, 15.008]]}, "structure_after_r2SCAN": {"cell_angstrom": [10.5, 10.5, 30.0], "elements": "O O O Si O O O Si Si Si O O O O Si O O O O O O O O O O Si Si O O O Si Si O Si O O Si O O O Si Si Si O Si O O Si O O O O O O O O Si O Si O O Si Si O Si O Si Si O Si O O O Hf O O Hf O O Hf O O O Hf O O Hf Hf Hf O O Hf Hf O O O Hf Hf O O O O O O O Hf O Hf Hf Hf O O O O O O O Hf O O Hf O O Hf O Hf O O O Hf Hf O Hf O O O O O O O O Hf Hf O O O O Ga O O O O Ta Ga O O Ta O O O O O Ta O Ta Ta O O O Ta", "tags": "10011101101011011000001010011010111000100000101001110010001011000011011122122111111212222111221121222212211112121222111122112111111121211222212111111111111111111111111111", "positions_angstrom": [[6.446, 0.714, 11.823], [8.244, 7.063, 5.444], [1.873, 1.411, 7.263], [7.45, 4.364, 13.209], [3.222, 5.689, 12.804], [2.359, 6.202, 10.418], [1.326, 9.439, 7.532], [6.551, 6.396, 10.954], [9.65, 2.63, 9.84], [7.905, 9.722, 8.739], [7.52, 3.003, 12.396], [9.821, 8.393, 6.722], [4.973, 6.134, 10.767], [2.094, 2.356, 12.842], [4.308, 3.884, 6.652], [1.032, 0.115, 11.876], [5.949, 2.921, 10.212], [9.495, 9.501, 9.069], [7.973, 9.884, 5.528], [5.726, 4.216, 5.929], [7.394, 2.097, 5.796], [3.8, 10.243, 7.757], [10.158, 1.673, 13.441], [7.485, 3.846, 7.845], [6.83, 7.912, 11.293], [7.238, 3.66, 6.232], [0.405, 1.994, 7.012], [0.282, 2.498, 10.975], [6.982, 5.584, 12.333], [1.698, 5.361, 7.999], [3.538, 1.655, 12.959], [2.68, 9.256, 8.38], [3.61, 3.94, 10.77], [2.427, 9.849, 11.531], [8.341, 1.808, 10.296], [7.784, 0.582, 7.858], [1.443, 4.853, 6.468], [3.001, 4.612, 5.958], [7.372, 5.851, 9.66], [8.394, 4.509, 5.454], [8.338, 4.94, 8.703], [3.43, 1.327, 7.652], [1.965, 6.646, 8.938], [0.536, 7.417, 8.995], [6.896, 9.563, 11.602], [4.382, 4.26, 8.256], [9.331, 4.21, 9.737], [0.031, 8.687, 8.125], [7.431, 8.528, 7.7], [2.468, 9.625, 9.941], [0.378, 6.738, 13.551], [8.393, 9.64, 12.462], [0.649, 3.451, 6.375], [0.347, 5.81, 5.665], [6.968, 9.857, 9.982], [4.195, 2.248, 6.565], [9.213, 5.822, 5.98], [9.158, 5.789, 7.607], [6.983, 2.067, 11.14], [9.852, 1.128, 6.132], [3.611, 0.408, 11.953], [0.75, 1.656, 12.244], [8.248, 0.815, 6.304], [3.086, 7.684, 8.319], [8.273, 8.459, 6.285], [10.147, 2.132, 8.408], [3.561, 5.494, 11.244], [4.486, 3.279, 9.584], [3.798, 1.894, 9.125], [10.241, 1.039, 14.917], [2.573, 8.531, 12.391], [6.076, 9.222, 13.196], [8.577, 0.956, 22.117], [4.653, 9.793, 22.818], [9.674, 2.538, 20.331], [3.379, 2.65, 24.015], [4.852, 6.114, 22.505], [1.211, 0.616, 19.025], [1.371, 6.348, 20.788], [2.456, 4.672, 20.064], [9.346, 7.872, 18.537], [8.911, 9.836, 20.133], [3.506, 7.093, 18.346], [2.273, 7.676, 23.761], [6.815, 0.09, 18.416], [0.485, 4.326, 22.322], [4.746, 2.58, 22.475], [7.206, 0.914, 23.653], [-0.185, 6.323, 22.305], [6.896, 0.739, 14.854], [3.804, 1.225, 18.198], [7.173, 0.412, 20.272], [2.033, 4.329, 23.624], [2.834, 9.631, 24.21], [8.405, 3.903, 21.894], [6.726, 6.644, 21.453], [9.914, 2.525, 22.582], [2.982, 0.977, 19.989], [5.452, 8.062, 23.306], [6.301, 5.901, 24.002], [3.239, 4.234, 21.979], [5.767, 4.299, 22.098], [10.362, 7.144, 16.456], [8.167, 9.435, 23.615], [0.578, 8.271, 22.852], [8.318, 3.806, 16.053], [6.355, 7.286, 18.516], [5.205, 2.84, 18.437], [8.063, 3.894, 19.892], [7.428, 7.535, 23.176], [9.089, 3.748, 18.07], [8.575, 2.584, 24.134], [6.322, 4.586, 18.837], [0.902, 2.659, 24.187], [1.003, 6.085, 24.066], [0.557, 0.668, 22.646], [3.639, 9.594, 20.3], [7.694, 7.726, 20.0], [9.295, 10.224, 15.104], [6.851, 2.33, 19.743], [9.664, 9.764, 22.053], [3.306, 7.704, 22.103], [9.6, 10.972, 17.889], [5.577, 2.24, 14.805], [5.59, -0.029, 24.392], [7.869, 0.596, 16.788], [6.535, 9.157, 20.983], [8.799, 5.821, 19.66], [7.216, 9.217, 16.273], [2.627, 7.908, 20.086], [0.332, 2.495, 18.623], [3.817, 4.367, 18.588], [7.339, 4.227, 23.5], [8.958, 7.788, 21.689], [5.87, 0.852, 22.088], [4.094, 6.164, 20.486], [0.763, 9.076, 20.495], [6.1, 2.666, 23.983], [8.731, 5.96, 23.512], [3.256, 0.854, 22.139], [3.458, 5.942, 24.024], [6.757, 7.376, 16.535], [2.132, 1.05, 23.786], [1.797, 2.787, 20.05], [1.563, 8.525, 18.078], [10.165, 4.821, 16.103], [3.722, 1.146, 14.556], [2.214, 7.08, 13.345], [6.645, 3.997, 14.641], [4.806, 2.649, 13.01], [9.337, 2.087, 15.839], [8.082, 7.49, 14.655], [2.877, 1.321, 16.381], [4.998, 5.922, 18.885], [4.446, 2.346, 20.362], [6.891, 2.466, 16.875], [3.151, 8.065, 16.656], [4.386, 2.681, 16.368], [0.81, 4.889, 18.646], [3.334, 9.889, 16.527], [8.825, 4.713, 14.068], [1.687, 2.555, 17.128], [0.055, 9.471, 18.787], [8.005, 5.77, 16.774], [7.624, 9.438, 14.149], [9.85, 5.841, 17.884], [2.349, 7.4, 15.189], [1.231, 0.734, 15.422], [4.877, 7.382, 16.129], [9.701, 6.376, 14.856]]}, "run_times": ["melt and quench of 2 cells with the learned potential PET-MAD, 64 runs (170 atoms): 2,412 to 5,219 s each on 4 vCPUs (AMD EPYC, Intel Xeon).", "r²SCAN relaxation, 128 runs (170 atoms): 120 to 754 s each on 16 vCPUs (AMD EPYC, Intel Xeon).", "HSE06 single point, 4 runs (170 atoms): 473 to 785 s each on 16 vCPUs (AMD EPYC, Intel Xeon)."]}